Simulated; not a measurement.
{"formula": "HgCr2S4", "space_group": "Fd-3m", "property": "a calculation that gave no result", "of": "the optical frequencies, with the atoms that move in each", "method": {"name": "lattice dynamics at Γ, starting from the crystal as relaxed in OFR2", "program": "VASP 6.6.1", "in_general": "The harmonic frequencies at the zone centre of the primitive cell are calculated in the ground state's own method and magnetic order, for a metal or an insulator. They leave out the longitudinal shift, anharmonicity and the rest of the zone, so they can't show that a crystal is stable. Against 15 or more crystals' measurements, r²SCAN's and HSE06's highest frequency was typically 2 or 3% off, more if soft. Our DFT code gives the force constants, or VASP the forces on displaced atoms, from which our own scripts take them. The scripts impose the crystal's symmetry and the acoustic sum rule, and find the modes."}, "notes": ["Its times may leave out other runs that it had begun."], "structure": {"origin_choice": 2, "cell": {"a": 10.222}, "sites": [["Hg", "8a", 0.125, 0.125, 0.125], ["Cr", "16d", 0.5, 0.5, 0.5], ["S", "32e", 0.2662, 0.2662, 0.2662]], "relaxed_in": "OFR2", "starting_structure": "a calculated one from the Materials Project"}, "notes_on_the_results": {"notes": ["It was stopped before it finished."]}, "run_times": {"this_calculation": ["VASP, OFR2 forces in one displaced cell for Γ phonons (14 atoms, 7×7×7 k-mesh, spin-polarised): 45 min on 16 vCPUs (AMD EPYC).", "VASP, OFR2 forces in one displaced cell for Γ phonons, unfinished (14 atoms, 7×7×7 k-mesh, spin-polarised): 4.0 h on 16 vCPUs (AMD EPYC).", "Together these used 76 vCPU-hours."]}}